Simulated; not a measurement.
{"series": "MoO2Br2* → MoOBr2* + O* on Mo₃Si(110)", "what_changes": "the layer that covers the face", "about": "These values are gathered from the members' own records, and the series may have further members that aren't given here. A pair of members is compared in the methods that have both. The methods disagree on it if two put it in opposite orders, each by more than any stated margin, and it's otherwise too close to tell if one is within that margin. Signs are counted likewise. A percentage is null where the mean size is within the margin. Agreement between methods doesn't show that they're right.", "quantities": [{"quantity": "the top above the free molecule, in eV", "methods_and_checks": ["Plane-wave PAW DFT. rev-vdW-DF2 made the structures and vibrations, from starts that learned potentials proposed, and r²SCAN+rVV10, optB88-vdW and RPBE are single points on those structures. optB88-vdW is close kin to rev-vdW-DF2, so their agreement shows little. RPBE has no dispersion, so it binds large fragments too weakly, to the slab and to each other. A star marks what is adsorbed. Energies are electronic, with no zero-point energy unless they say so. PET-MAD ran with D3 dispersion. A covered cell keeps its whole layer, and no barrier to getting through that is counted. Against 15 barriers of small molecules on Ru, Rh, Ir and NiAl, derived from measurements (three are those of functionals that match molecular beams, one of them RPBE), the mean absolute error was 0.41 eV (46% of the mean size) in rev-vdW-DF2, 0.50 (55%) in r²SCAN+rVV10, 0.35 (39%) in optB88-vdW and 0.16 (18%) in RPBE. On average rev-vdW-DF2 put the 7 from the gas 0.56 eV (77%) too low, the 5 splittings on the surface 0.29 eV (31%) too low and the 3 recombinations 0.28 eV (22%) too high. In rev-vdW-DF2, 29 differences between them of over 0.2 eV (0.87 on average) were 58% off, and 86% had the right sign. So rev-vdW-DF2 missed our pass mark (0.2 eV and 25%, with differences under 50% off and 85% right in sign). RPBE met it. Trends between faces are barely tested. No measured case had a halogen, a precursor or a large ligand, or was on Mo or a silicide. That check is of clean faces. Among spectators only two values were checked, water's binding among O on Ru and CO's barrier to burning among O on Rh (with 0.44 of a layer, against the measured 0.5), and the mean absolute error was 0.18 eV (20% of the mean size) in rev-vdW-DF2, 0.33 (37%) in r²SCAN+rVV10, 0.18 (21%) in optB88-vdW and 0.27 (30%) in RPBE. These are too few for a pass."], "members": [{"member": "none", "rev-vdW-DF2": -2.61, "r²SCAN+rVV10": -2.8, "optB88-vdW": -2.59, "RPBE": -0.62}, {"member": "N(CH3)2*, 5 in the cell, or 3.7 a nm²", "note": "Its own record lists doubts. ", "rev-vdW-DF2": -2.05, "r²SCAN+rVV10": -2.54, "optB88-vdW": -2.08, "RPBE": 1.07}, {"member": "I*, 8 in the cell, or 5.9 a nm²", "note": "Its own record lists doubts. ", "rev-vdW-DF2": -0.3, "r²SCAN+rVV10": -0.48, "optB88-vdW": -0.26, "RPBE": 2.18}, {"member": "Br*, 10 in the cell, or 7.4 a nm²", "note": "On the lowest proposed path DFT found no saddle, and its products relaxed straight back to the reactants. The path may rise further, so the barrier is a lower bound for it. Its own record lists doubts. ", "rev-vdW-DF2": 0.27, "r²SCAN+rVV10": 0.03, "optB88-vdW": 0.37, "RPBE": 3.04}, {"member": "CH3*, 10 in the cell, or 7.4 a nm²", "note": "Its own record lists doubts. ", "rev-vdW-DF2": -0.55, "r²SCAN+rVV10": -0.92, "optB88-vdW": -0.49, "RPBE": 2.48}, {"member": "Cl*, 10 in the cell, or 7.4 a nm²", "note": "Its own record lists doubts. ", "rev-vdW-DF2": -0.68, "r²SCAN+rVV10": -0.96, "optB88-vdW": -0.6, "RPBE": 2.08}, {"member": "Si*, 12 in the cell, or 8.9 a nm²", "note": "Its own record lists doubts.", "rev-vdW-DF2": -2.33, "r²SCAN+rVV10": -2.71, "optB88-vdW": -2.45, "RPBE": -0.71}, {"member": "H*, 20 in the cell, or 14.8 a nm²", "note": "Its own record lists doubts. ", "r²SCAN+rVV10": -2.3, "optB88-vdW": -1.59, "RPBE": 0.1}, {"member": "Mo*, 24 in the cell, or 17.7 a nm²", "note": "Its own record lists doubts.", "rev-vdW-DF2": -7.11, "r²SCAN+rVV10": -7.82, "optB88-vdW": -7.02, "RPBE": -5.12}]}]}